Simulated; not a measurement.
{"formula": "BaMgZn", "space_group": "P2_1/c", "property": "optical response and colour of a metal", "method": {"name": "r²SCAN", "program": "dft", "known_error": "In our tests on 21 metals, its reflectance near 633 nm missed the measured one by 4 percentage points in the median, but by 19 to 28 in copper, TiN and AuAl₂, and in an earlier test by 38 in VN."}, "notes": ["The spectrum is that of independent particles, without local fields or spin–orbit coupling. The free electrons' damping isn't calculated, but taken as 0.1 eV. The transitions between bands are smeared by 0.1 eV, and their lifetimes, which would smooth peaks and dips, are left out.", "A reflectance is a flat surface's at normal incidence, and the colour is that of its mirror reflection in daylight. They and ε are means over polarisations. The film is free-standing and has that mean ε, and the sunlight is AM1.5G. The sphere is far smaller than the wavelength, and a value for a range is a mean over photon energy.", "The lowest plasmon is taken as the first energy at which ε₁ rises through zero with an ε₂ under 2, or under 5 if that zero is sharp. The strongest peak of energy loss can lie far higher. Over 8 eV ε₁ often grazes zero, so the plasmon can be many eV wide, and another zero could have counted. Its energy hasn't been tested against measurement."], "structure": {"cell": {"a": 7.282, "b": 6.395, "c": 8.701, "beta": 111.45}, "sites": [["Ba", "4e", 0.1677, 0.1254, 0.3619], ["Mg", "4e", 0.4206, 0.61, 0.3051], ["Zn", "4e", 0.2266, 0.6237, 0.5367]], "relaxed_in": "r²SCAN", "starting_structure": "a calculated one from the Alexandria database"}, "values": {"unscreened_plasma_energy_of_free_electrons_eV": 2.19, "least_unscreened_plasma_energy_over_polarisations_eV": 1.96, "polarisation_of_plasmon_and_onset": "in the direction in which the crystal conducts best", "lowest_plasmon_eV": 9.23, "interband_onset_eV": null, "reflectance_percent": {"450 nm": 58, "550 nm": 59, "633 nm": 65, "650 nm": 66}, "permittivity_at_633_nm": {"ε1": -9.2, "ε2": 12}, "interband_ε2": {"0.5 eV": 92, "0.75 eV": 57, "1 eV": 41, "1.25 eV": 27, "1.5 eV": 20, "2 eV": 11, "3 eV": 6.4, "5 eV": 2.9}, "plasmonic_quality_−ε1/ε2_at_633_nm": 0.78, "colour_CIELAB": {"L*": 82, "a*": 4, "b*": 2, "C*": 5}, "sunlight_absorbed_by_an_opaque_piece_percent": 34, "daylight_through_a_10_nm_film_percent": 38, "width_of_hyperbolic_range_eV": 0.0, "absorption_of_a_small_sphere_in_water_um2_per_um3": {"400 to 700 nm": 28, "700 to 1350 nm": 5.1}, "mean_interband_ε2_from_800_to_2500_nm": 43}, "ground_state": {"method": "r²SCAN", "program": "dft", "energy_above_hull_meV_per_atom": 43, "magnetic_order": "none"}, "notes_on_the_results": {"notes": ["The free electrons' plasma energy is 2.19 eV (2.4 at 32° from c, 2.2 along b and 2.0 at 54° from a). The plasmon is given for light polarised in the direction in which the crystal conducts best. That polarisation's ε₁ first rises through zero at 0.13 eV, but with an ε₂ of 427 that is too damped to count as a plasmon. The lowest zero that is sharp, or has little loss, is the plasmon at 9.23 eV.", "For light polarised in the direction in which the crystal conducts best, the ε₂ of the transitions between bands is already over 1 at 0.3 eV, the lowest energy that is looked at, so no onset is given. A clear window, in which it stays under 1 just above the plasmon, is looked for only where the plasmon lies under 5 eV.", "At 633 nm, depending on the polarisation, the reflectance runs from 64 to 67%, a contrast of 4 points by the unrounded values.", "The absorption of a small sphere of it in water has no strong, clear peak between 0.5 and 5 eV, but rises to 158 μm² per μm³ by 5 eV. The sphere's plasmon needs ε₁ near −3.5 and a small ε₂.", "From 0.3 eV, the lowest energy that is looked at, to 0.48 eV, ε₁ is negative for one polarisation and positive for another. But to count as hyperbolic it has to be larger in size than ε₂ in both, and no such range is 0.05 eV wide. Within that stretch it comes nearest at 0.34 eV, where ε is −26 + 114i along b and 24 + 123i at 51° from c.", "The remaining notes are on the crystal's structure and ground state.", "Another structure of this formula, one from Alexandria in space group C2/m, lies 12 meV per atom below the crystal."]}, "run_times": {"this_property": ["r²SCAN single point with independent-particle optics (12 atoms, 160 k-points, 187 bands, k·p interpolation between the k-points): 53 s on 16 vCPUs (Intel Xeon)."]}}